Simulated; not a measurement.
{"formula": "CuMnTeSe", "space_group": "R3m", "property": "relaxed structure and formation energy", "method": {"name": "r²SCAN+rVV10", "program": "dft"}, "notes": ["A learned potential took the relaxation's first steps, and DFT finished it. No distortion of lower symmetry was looked for, except any that an order of spins or orbitals brings, so the crystal may be unstable against one.", "The values with spin–orbit coupling rest on a further run, with no atom moved and the spins started along c. All the others leave it out.", "The hull is built from a list of measured and predicted phases of these elements, in the same method. Most of those were relaxed by a learned potential and then loosely by DFT, which in a few left the potential's cell as it was.", "In our tests the cohesive energies of 22 transition metals missed by 0.4 eV per atom on average, and a compound carries its elements' errors in proportion.", "The states at the Fermi level are averaged over about 0.1 eV.", "Our list of phases has no other structure of this formula, so none was compared.", "Without a U, r²SCAN+rVV10 can turn an insulating sulfide or selenide with moments into a metal, as r²SCAN did GaV₄S₈ in our tests, though most such metals had no gap in HSE06 either.", "r²SCAN+rVV10 can give a metal moments that are too large, or that the real one lacks, and can choose the wrong order."], "caution": "Some of these results are doubtful; see the notes after them.", "structure": {"cell": {"a": 4.072, "c": 20.528}, "sites": [["Cu", "3a", 0, 0, 0], ["Mn", "3a", 0, 0, 0.4898], ["Te", "3a", 0, 0, 0.6214], ["Se", "3a", 0, 0, 0.1164]], "relaxed_in": "r²SCAN+rVV10", "before_relaxation": {"source": "a calculated one from the Alexandria database", "space_group": "R3m", "cell": {"a": 4.153, "c": 20.25}, "sites": [["Cu", "3a", 0, 0, 0], ["Mn", "3a", 0, 0, 0.4915], ["Te", "3a", 0, 0, 0.6226], ["Se", "3a", 0, 0, 0.1197]]}}, "values": {"formation_energy_eV_per_atom": -0.418, "energy_above_hull_meV_per_atom": 82, "cohesive_energy_eV_per_atom": 3.62, "band_gap_eV": 0.0, "states_at_fermi_level_per_eV_per_atom": 0.45, "unenhanced_sommerfeld_coefficient_mJ_per_K2_per_mol_of_atoms": 1.07, "density_g_per_cm3": 5.49, "volume_Å3_per_atom": 24.56, "magnetic_order": "antiferromagnetic", "kind_of_order_is_decided_in_this_method": true, "net_moment_μB_per_formula_unit": 0.0, "formation_energy_with_spin_orbit_eV_per_atom": -0.415, "band_gap_with_spin_orbit_eV": 0.0, "states_at_fermi_level_with_spin_orbit_per_eV_per_atom": 0.46, "dimensions_of_bonding": 3, "is_polar": true, "nearest_neighbours_Å": {"Cu–Se": 2.39, "Mn–Se": 2.49, "Cu–Te": 2.53}, "neighbours": {"Cu": "1 Se at 2.39 Å and 3 Te at 2.53 Å [CuSeTe₃ tetrahedron]", "Mn": "3 Se at 2.49 Å and 1 Te at 2.70 Å [MnSe₃Te tetrahedron]", "Te": "3 Cu at 2.53 Å and 1 Mn at 2.70 Å", "Se": "1 Cu at 2.39 Å and 3 Mn at 2.49 Å"}, "shortest_distances_of_other_pairs_Å": {"Cu–Mn": 3.98}, "lowest_mixture_of_other_formulas": [{"formula": "CuTe", "space_group": "Pmmn", "share_of_atoms": 0.5, "formation_energy_eV_per_atom": -0.069, "structure_is_from": "the Materials Project"}, {"formula": "MnSe", "space_group": "P6_3/mmc", "share_of_atoms": 0.5, "formation_energy_eV_per_atom": -0.93, "structure_is_from": "the Materials Project"}], "energy_above_that_mixture_meV_per_atom": 82}, "notes_on_the_results": {"notes": ["Through its 3 Te and 1 Se, Cu shares corners with 6 Cu (Cu–Te–Cu 107°) and 6 Mn. Through its 1 Te and 3 Se, Mn shares corners with 6 Cu and 6 Mn (Mn–Se–Mn 110°).", "The formation energy is relative to fcc Cu, antiferromagnetic δ-Mn (lower in r²SCAN+rVV10 than its usual form), trigonal Te and trigonal Se.", "In its magnetic order, a distortion strains the crystal by up to 1.8%, which is averaged out in the structure that is given."], "on_the_method": {"known_error": "On compounds with a large volume per atom in our tests, it missed measured formation enthalpies by 0.06 eV per atom and volumes by 1.7% on average. Its competing phases and elements may have used any of our builds. Put on one zero, their energies agreed within 0.13 meV per atom in nine of ten, but about one magnetic run in fifty ended in another state."}}, "run_times": {"relaxation_and_ground_state": ["The learned potential PET-OMat, first guess at the structure, which DFT may not use (4 atoms): 7 s on 4 vCPUs (AMD EPYC).", "r²SCAN+rVV10 single point, 4 runs (spin-polarised): from 7 s (4 atoms, 108 k-points) to 27 s (8 atoms, 256 k-points, light settings) on 4 vCPUs (AMD EPYC), summing to 69 s.", "r²SCAN+rVV10 single point, 6 runs (spin-polarised): from 13 s (8 atoms, 250 k-points, light settings) to 90 s (16 atoms, 512 k-points) on 16 vCPUs (AMD EPYC), summing to 3.4 min.", "r²SCAN+rVV10 relaxation, 4 runs (spin-polarised, 5 steps): from 11 s (4 atoms, 500 k-points) to 45 s (16 atoms, 120 k-points) on 16 vCPUs (AMD EPYC), summing to 1.9 min.", "r²SCAN+rVV10 single point with band energies (8 atoms, 1,024 k-points, bands at 324 k-points, spin-polarised): 60 s on 16 vCPUs (AMD EPYC).", "r²SCAN+rVV10 single point with density of states (8 atoms, 96 k-points, 768-point k-mesh for the density of states, spin-polarised): 27 s on 16 vCPUs (AMD EPYC).", "r²SCAN+rVV10+SOC single point with density of states (8 atoms, 96 k-points, 768-point k-mesh for the density of states): 49 s on 16 vCPUs (AMD EPYC).", "Together these used 2.1 vCPU-hours."]}}